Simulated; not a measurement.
{"film": "amorphous In–Ga–Zn oxide (In:Ga:Zn = 4:1:1)", "defect": "two H in an oxygen vacancy", "method": "Plane-wave PAW DFT in VASP 6.6.1, with the potentials In_d, Ga_d_GW, Zn, O and H, at 450 eV, in a periodic amorphous cell of about 72 metal atoms, made self-consistent at the one k-point (¼, ¼, ¼). Each run begins with a rough one in PBEsol, which in a charged cell gives a BRMIX warning, as it starts from neutral atoms. Every run is a single point at a structure that r²SCAN relaxed in our DFT code, in a cell that a learned potential had quenched. A defect's structure is a minimum from a search about one site. It needn't be the lowest there, nor its charge the stable one. The cell has one defect for about 100 O, and a uniform background cancels any charge. Its O are matched to the perfect film's by the least movement, which also names any vacant site, and a distance from the defect is from the nearest of that site and its H. r²SCAN and LAK are meta-GGAs, and HSE06 is a screened hybrid. A shift is a core electron's binding energy, as XPS sees it, less its element's mean in the perfect cell. An initial-state shift has no hole, and is that of the depth of r²SCAN's 1s level, for the metals too. A shift with the hole comes from the cost in total energy of taking an electron from one atom's O 1s, In 3d, Ga 2p or Zn 2p shell and out of the cell, while the valence electrons relax, without spin, and the atoms and the other core electrons are held. That cost less the 1s level's depth is set against its mean over eight O, or two atoms of that metal, drawn at random from the perfect cell, and the difference is added to the initial-state shift. A defect's cell is aligned with the perfect one on the levels of the half of the atoms that lie furthest from the defect. The atoms described are any hydroxyl's O, the nearest metal to any H on metal and, where electrons are trapped, the nearby metal or pair of metals whose spheres gain most s electrons in r²SCAN. Beside an H, those must also match the metals that hold the electrons in our DFT code. If that leaves no O or no metal, the most changed one is added, which is that within 4 Å whose 1s level the defect moves most, up or down. In, Ga and Zn count as bonded to O within 2.65, 2.35 and 2.5 Å, and to H within 2.45, 2.2 and 2.25, and H to O within 1.3.", "film's_making": "The film is modelled by 7 cubic, periodic and stoichiometric cells of 174 atoms, with no surface and no hydrogen of their own. A learned potential cooled each from a melt, at 10 K/ps from 1,900 to 700 K, at no pressure. 1 more of this film's cells was dropped for beginning to crystallise. r²SCAN relaxed the cells to zero pressure, though a cube keeps a shear stress of about 1 GPa, and aged them: it put a vacancy (neutral, and +2) or a proton at each O, or a hydride beside each metal atom, relaxed, undid that and relaxed again, and kept any form that was over 0.04 eV lower with no O–O or metal–metal bond. A wider search can still find lower ones. A sputtered or ALD film isn't made so, and its structure may differ.", "known_errors": "An initial-state shift can have the wrong sign beside a defect: in our first 450 or so defects, r²SCAN's hole added 0.4 to 1.0 eV at a hydroxyl, and took 0.3 to 1.0 eV from a metal with trapped electrons, 0.2 ± 0.1 from a hydride's metal and 0.1 ± 0.2 from an O beside a vacancy. Beside a charged defect that was alone, with no free carriers, the shifts would be roughly 0.2 eV higher for each positive charge and lower for each negative one, which can be 100% of them, and that isn't added. The few drawn atoms leave the zero of the shifts with a hole unsure by about 0.04 eV, or 8% of a shift of 0.5 eV. In five defects' cells, a cutoff of 600 eV or four k-points moved r²SCAN's shifts by at most 0.01 eV, or 2% of their mean size. Between gases, such shifts were within about 5% of those of PySCF with all electrons, though each metal had only two or three gases. No larger cell was tried, and no second code has repeated a film.", "lab_check": "Against hydroxyls' measured O 1s shifts in eight crystalline hydroxides and oxyhydroxides, r²SCAN's were 14% (0.16 eV) off on average, mostly too small, which passes our bar of 25%. LAK's and HSE06's were 12% off. In amorphous InGaZnO₄, ZnGa₂O₄ and ZnAl₂O₄, seven separations of O 1s from a metal's line, less the same in that metal's own oxide, were 92% (0.23 eV) off in r²SCAN, which misses that bar, though the sources themselves scatter by 0.1 to 0.3 eV. The shifts of metal–metal bonds in GaSe and InSe had the right sign and were 33% too small, but are too few for a test. No shift at a vacancy or a hydride was checked.", "series": "XPS shifts: pairs of H in oxygen vacancies in amorphous In–Ga–Zn oxide (In:Ga:Zn = 4:1:1)", "cell": {"name": "cell 5, site 103", "atoms_with_no_defect": "In48 Ga12 Zn12 O102", "side_Å": 13.17, "film's_density_g/cm³": 6.37}, "charge": "+2", "hydrogen_is": "one H on metal and a hydroxyl", "metals_about_the_vacant_site_in_the_perfect_film": "In3", "atoms_within_4_Å_of_the_defect_or_described_below,_by_their_numbers_in_this_cell,_xyz_in_Å": "the vacant site: 0.24 -0.04 0.13; H 173: 0.00 0.00 0.00; H 174: 3.22 -2.91 1.30; O 160: 2.52 -2.25 1.50; O 78: 4.70 -3.84 2.31; In 22: -1.29 -0.94 1.32; In 1: 0.35 -1.50 -1.46; In 47: 0.68 1.98 -0.41; Ga 52: 3.67 -1.73 3.32; O 92: 2.04 1.48 1.07; O 110: 4.81 -0.99 1.81; O 72: 4.83 -3.45 -0.71; In 0: 0.67 -3.46 1.68; O 100: -0.56 -2.67 0.09; O 111: 2.46 -1.07 -1.14; In 4: 5.94 -2.63 0.88; In 29: 3.18 -0.20 0.65; O 158: -1.14 -0.66 -2.52; O 93: -0.87 1.98 -1.90; O 165: -2.89 0.03 0.22; O 128: 1.68 -5.15 2.32; O 171: 2.64 -3.02 4.31; In 46: 3.31 -4.93 3.65; In 23: 3.08 -3.13 -1.80; O 102: -1.67 0.74 2.60; In 5: -2.57 0.73 -1.75; O 140: -0.02 -1.81 2.78; O 120: -0.70 3.21 0.58; O 87: 1.89 1.98 -2.12; Zn 67: 5.54 -5.54 1.45; In 45: -2.42 2.37 1.47; O 83: 2.63 -0.30 3.88; Zn 71: 2.88 0.21 -2.57; O 95: 5.17 -1.85 4.45; In 41: 0.17 1.45 -3.67", "about_this_form": ["This form is a minimum in r²SCAN, but not in HSE06. Relaxing it in HSE06 in our DFT code led to another structure, with a move of 1.6 Å and a formation energy about 0.5 eV lower. All values here, HSE06's included, are at r²SCAN's structure."], "atoms": [{"line": "O 1s of atom 160", "is": "a hydroxyl's O", "neighbours_(and_how_many_O_each_metal_has)": "Ga at 2.21 Å (5 O), In at 2.22 Å (5 O), In at 2.32 Å (5 O); H at 0.979 Å", "from_the_defect_Å": 0.98, "in_the_perfect_film": "Ga at 1.94 Å (5 O), In at 2.11 Å (5 O), In at 2.13 Å (5 O)", "moved_from_there_Å": 0.3, "initial-state_shift_in_r²SCAN_eV": 1.45, "of_which_the_change_from_the_perfect_film_eV": 1.54, "shift_with_the_hole_eV": {"r²SCAN": 2.02, "LAK": 2.18, "HSE06": 2.05}}, {"line": "In 3d of atom 22", "is": "the nearest metal to an H on metal", "neighbours": "O at 2.12, 2.14, 2.15, 2.17 and 2.24 Å; H at 2.07 Å; nearest metal In at 3.18 Å", "from_the_defect_Å": 2.07, "in_the_perfect_film": "O at 2.11, 2.16, 2.17, 2.17, 2.23 and 2.27 Å; nearest metal In at 3.19 Å", "moved_from_there_Å": 0.05, "initial-state_shift_in_r²SCAN_eV": 0.37, "of_which_the_change_from_the_perfect_film_eV": 0.42, "shift_with_the_hole_eV": {"r²SCAN": 0.23, "LAK": 0.24, "HSE06": 0.26}}], "other_atoms_within_4_Å": {"columns": "the atom (and its neighbours), its distance from the defect in Å, its initial-state shift in r²SCAN, and the change in that from the perfect film, in eV", "rows": ["O 78 (In3Zn) 2.02 0.07 0.17", "In 1 (4 O and 1 H, was 5 O) 2.12 0.48 0.62", "In 47 (4 O and 1 H, was 5 O) 2.14 0.67 0.64", "Ga 52 (5 O) 2.38 0.60 0.38", "O 92 (In2Zn) 2.53 0.49 0.50", "O 110 (In3Ga, was In4Ga) 2.55 0.80 0.34", "O 72 (In2Ga) 2.63 0.41 0.09", "In 0 (5 O) 2.64 0.39 0.19", "O 100 (In3Zn) 2.73 0.82 0.41", "O 111 (In3Zn) 2.76 1.14 0.53", "In 4 (6 O) 2.76 0.75 0.07", "In 29 (5 O) 2.79 0.85 0.40", "O 158 (In3) 2.85 0.01 0.19", "O 93 (In4) 2.88 0.27 0.21", "O 165 (In2Ga, was In3Ga) 2.90 0.57 0.06", "O 128 (In3Zn) 2.90 -0.07 0.17", "O 171 (In2GaZn) 3.07 0.39 0.17", "In 46 (6 O) 3.10 -0.35 0.06", "In 23 (5 O) 3.11 0.59 0.16", "O 102 (In4) 3.18 0.26 0.10", "In 5 (5 O) 3.19 0.39 0.06", "O 140 (In3, was In4) 3.20 -0.10 0.03", "O 120 (In3Zn) 3.33 0.37 0.08", "O 87 (In3Zn) 3.44 0.34 0.18", "Zn 67 (4 O) 3.50 0.14 0.02", "In 45 (5 O, was 6 O) 3.69 0.33 0.01", "O 83 (In2Ga) 3.72 0.14 0.22", "Zn 71 (4 O) 3.78 0.32 0.19", "O 95 (In3Ga) 3.85 0.56 0.17", "In 41 (5 O) 3.95 0.14 0.07"]}, "initial-state_shifts_in_r²SCAN_of_the_cell's_100_O_other_than_a_hydroxyl's": {"mean_change_from_the_perfect_film_of_the_17_within_4_Å_eV": 0.21, "greatest_eV": {"here": 1.14, "at_the_same_sites_in_the_perfect_film": 0.86}, "number_over_+0.8_eV": {"here": 3, "at_the_same_sites_in_the_perfect_film": 1}}, "rough_addition_to_the_shifts_beside_the_defect_if_it_were_alone,_with_no_background_or_free_carriers,_as_a_point_charge_in_the_film's_calculated_static_permittivity_eV": 0.37, "mean_seconds_for_one_hole_on_16_vCPUs,_with_the_last_two_starting_from_r²SCAN's_orbitals": {"the start in PBEsol": 290, "r²SCAN": 408, "LAK": 468, "HSE06": 2535}, "run_times": ["r²SCAN ground state, with core levels and field gradients, in VASP, 2 runs (174 to 175 atoms): 395 to 583 s each on 16 vCPUs (AMD EPYC).", "single points with a core hole in r²SCAN, then LAK, then HSE06, in VASP, 2 runs (175 atoms): 2,977 to 4,429 s each on 16 vCPUs (AMD EPYC, Intel Xeon).", "LAK ground state, with core levels and field gradients, in VASP (175 atoms): 794 s on 16 vCPUs (AMD EPYC).", "HSE06 ground state, with core levels and field gradients, in VASP (175 atoms): 2,182 s on 16 vCPUs (Intel Xeon)."]}